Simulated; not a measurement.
{"formula": "Ti4BiSb", "space_group": "I4mm", "property": "Mössbauer parameters", "of": {"nucleus": "121Sb"}, "method": {"name": "r²SCAN", "program": "dft", "known_error": "In our tests its isomer shifts missed 16 measured ones by 0.5 mm/s on average, and its quadrupole couplings missed 83 measured ones of various elements, three of them Sb's, by 10% in the median."}, "notes": ["The parameters are for atoms at rest. Velocities are for the γ ray of 37.13 keV. The coupling is eQVzz, for the ground level's tabulated quadrupole moment Q of −543 mb (Stone, IAEA, INDC(NDS)-0833, 2021).", "The hyperfine field rests on the calculated magnetic order, leaves out its orbital and dipolar parts, and isn't given as a value. At Sb in Pd₂MnSb it was 15% too large (Phys. Rev. C 13, OSTI 7362589).", "The isomer shift is against InSb, from the density at the nucleus by a straight line that is fitted to the measured shifts of 16 sites. In our tests that line put InSb itself at +0.47 mm/s, and not at zero. How well it ranks similar crystals hasn't been tested.", "Spin–orbit coupling is left out, which can move the gradients at and beside Bi and Sb. In our tests it moved some heavy elements' by next to nothing, and Bi's in Bi₂Se₃ by over half.", "The gradients are those of the magnetic state, whose order, uneven filling of the orbitals or slight distortion can give a site a gradient or an asymmetry that the structure's symmetry forbids.", "The remaining notes are on the crystal's structure and ground state.", "r²SCAN can give a metal moments that are too large, or that the real one lacks, and can choose the wrong order."], "structure": {"cell": {"a": 4.043, "c": 14.608}, "sites": [["Ti", "2a", 0, 0, 0], ["Ti", "2a", 0, 0, 0.3227], ["Ti", "4b", 0, 0.5, 0.1543], ["Bi", "2a", 0, 0, 0.8029], ["Sb", "2a", 0, 0, 0.5156]], "relaxed_in": "r²SCAN", "starting_structure": "a calculated one from the Open Quantum Materials Database"}, "values": {"sites": {"Sb": {"isomer_shift_mm_per_s": 2.31, "quadrupole_coupling_mm_per_s": 1.36, "Vzz_1e21_V_per_m2": -3.1, "asymmetry": 0, "Vzz_axis": "along c (towards a neighbouring Ti)", "contact_hyperfine_field_T": null}}}, "ground_state": {"method": "r²SCAN", "program": "dft", "energy_above_hull_meV_per_atom": 20, "magnetic_order": "ferrimagnetic"}, "notes_on_the_results": {"notes": ["At Sb the calculation gives a contact hyperfine field of +2.4 T, counted as positive along the crystal's net spin moment.", "By Löwdin's projections, Sb's valence shell holds 1.54 s and 3.95 p electrons, of which the p orbital along the axis of Vzz holds 1.35 electrons, and the two across it 1.30 each on average. These counts move charge from anions to cations, so they compare only between sites with like neighbours, and to about 0.03 electron. In our tests an imbalance of under 0.2 electron followed the gradient poorly. In a few test crystals an s electron was worth about −19 mm/s of shift, and a p electron +1."]}, "run_times": {"this_property": ["r²SCAN single point with electric field gradients, 2 runs (6 atoms, spin-polarised): 72 s (1,728 k-points) and 95 s (3,200 k-points) on 16 vCPUs (AMD EPYC).", "r²SCAN single point (6 atoms, 784 k-points, spin-polarised): 2.2 min on 4 vCPUs (AMD EPYC).", "Together these used 53 vCPU-minutes."]}}